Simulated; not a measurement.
{"formula": "YMn2Si2C", "space_group": "P4/mmm", "property": "Bader charges", "method": {"name": "r²SCAN, with Bader's analysis of the density", "program": "our DFT code", "known_error": "In our tests on over 100 crystals, our DFT code's and VASP's mean charges of an element differed by 0.01 e in the median, and by about 0.3 e at most, in perchlorates, where our DFT code's match a calculation with all the electrons."}, "notes": ["A Bader charge is not an oxidation state: in a salt it's usually smaller, and in an alloy it also counts how the atoms share the space.", "Our own script averages the atoms' charges, and gives any maximum of the density on a bond between two like atoms of a non-metal or metalloid to those atoms.", "Electrons between the atoms, as in an electride, count as an atom's unless the density has a maximum there.", "The remaining notes are on the crystal's structure and ground state.", "r²SCAN can give a metal moments that are too large, or that the real one lacks, and can choose the wrong order."], "caution": "The crystal's structure or ground state is in some doubt; see the notes after the results.", "structure": {"cell": {"a": 3.959, "c": 5.267}, "sites": [["Y", "1a", 0, 0, 0], ["Mn", "2e", 0, 0.5, 0.5], ["Si", "2h", 0.5, 0.5, 0.2213], ["C", "1b", 0, 0, 0.5]], "relaxed_in": "r²SCAN", "starting_structure": "a calculated one from the Alexandria database"}, "values": {"mean_charges_e": {"Y": 1.71, "Mn": 0.57, "Si": -0.71, "C": -1.43}, "mean_basin_volumes_Å3": {"Y": 14.2, "Mn": 10.5, "Si": 18.1, "C": 11.1}}, "ground_state": {"method": "r²SCAN", "program": "our DFT code", "energy_above_hull_meV_per_atom": 68, "magnetic_order": "antiferromagnetic"}, "notes_on_the_results": {"notes": ["The remaining notes are on the crystal's structure and ground state.", "In its magnetic order, a distortion strains the crystal by up to 0.9%, which is averaged out in the structure that is given."]}, "run_times": {"this_property": ["Our DFT code, r²SCAN single point with Bader charges (12 atoms, 600 k-points, spin-polarised): 34 s on 16 vCPUs (AMD EPYC)."]}}